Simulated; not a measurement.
{"formula": "BaIn2TiF8", "space_group": "P2/m", "property": "effective masses", "method": {"name": "r²SCAN+U without spin–orbit coupling or phonons, as the bare bands' conductivity masses, averaged over each edge's carriers at 300 K", "program": "The DFT code and BoltzTraP2 26.3.1", "known_error": "We have no test on bands as narrow as its electrons', whose masses depend strongly on the functional and the U, and whose real carriers often hop as small polarons."}, "notes": ["A carrier's mass is the harmonic mean over directions.", "The distance to the next band is the least at one k-point, among the states within 0.1 eV of the edge.", "A density-of-states mass gives the effective density of states at 300 K, and can lie under the conductivity mass where a band isn't parabolic.", "Coordinates of k are in the reciprocal axes of the conventional cell.", "The remaining notes are on the crystal's structure and ground state.", "In our tests on five chlorides and bromides, the gap in r²SCAN with a U was up to 1.5 eV too narrow. We have tested no fluoride, whose gap may be several eV too narrow."], "structure": {"cell": {"a": 4.598, "b": 7.566, "c": 6.349, "beta": 92.94}, "sites": [["Ba", "1a", 0, 0, 0], ["In", "2l", 0.5, 0.2592, 0.5], ["Ti", "1b", 0, 0.5, 0], ["F", "2m", 0.4822, 0, 0.2495], ["F", "2n", 0.3399, 0.5, 0.166], ["F", "4o", 0.1266, 0.3139, 0.8244]], "relaxed_in": "r²SCAN+U (U = 1.4 eV on Ti)", "starting_structure": "a calculated one from the Alexandria database"}, "values": {"electron_mass_mₑ": 3.8, "electron_masses_by_direction_mₑ": {"at 2° from a": 2.6, "at 2° from the normal to the ab plane": 4.2, "along b": 5.9}, "electron_density_of_states_mass_mₑ": 2.8, "effective_density_of_conduction_states_at_300_K_per_cm3": 1.2e+20, "conduction_bottom_at": "zone-boundary point k = (0.5, 0, 0)", "distance_to_the_next_conduction_band_eV": 0.01, "hole_mass_mₑ": 1.3, "hole_masses_by_direction_mₑ": {"along b": 0.67, "at 11° from the normal to the bc plane": 1.6, "at 11° from c": 8.1}, "hole_density_of_states_mass_mₑ": 1.8, "effective_density_of_valence_states_at_300_K_per_cm3": 6.1e+19, "valence_top_at": "zone-boundary point k = (0.5, 0, −0.5)", "distance_to_the_next_valence_band_eV": 0.99}, "ground_state": {"method": "r²SCAN+U", "program": "dft", "energy_above_hull_meV_per_atom": 127, "magnetic_order": "none"}, "run_times": {"this_property": ["r²SCAN+U single point with band energies, 5 runs (12 atoms, 180 k-points): from 12 s (bands at 78 k-points) to 20 s (bands at 320 k-points) on 16 vCPUs (AMD EPYC), summing to 77 s.", "BoltzTraP2, band interpolation and Boltzmann transport (12 atoms, 4 bands, 587 irreducible k-points): 6 s on 4 vCPUs (AMD EPYC).", "Together these used 21 vCPU-minutes."]}}